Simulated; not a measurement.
{"formula": "NbVO4", "space_group": "P2_1/c", "property": "magnetic ground state among collinear orders", "method": {"name": "r²SCAN+U (U = 1 eV on V)", "program": "dft", "known_error": "On oxides and halides with a U in our tests, it told rightly whether a magnet has a net moment or is an antiferromagnet in 158 of 184, missed measured ordered moments by 0.3 μB on average, and gave an order to 10 of 11 that really have none. Its competing phases and elements may have used one too. Put on one zero, their energies agreed within 0.13 meV per atom in nine of ten, but about one magnetic run in fifty ended in another state."}, "notes": ["The moments are spins alone, and a site's is that within a sphere whose radius is about 0.4 of its atom's shortest bond.", "In our tests on oxides, the gap in r²SCAN with a U missed measured ones by 0.5 eV on average, and was about as often too wide as too narrow.", "With a U, an order of the d orbitals can distort a crystal far more than it really does."], "caution": "Some of these results are doubtful; see the notes after them.", "values": {"magnetic_order": "antiferromagnetic", "kind_of_order_is_decided_in_this_method": true, "net_moment_μB_per_formula_unit": 0.0, "site_moments_μB": {"V": [1.46, -1.46]}, "list_of_orders": [{"order": "the ground state's order (spins opposed in half of the V–V pairs at 2.89 Å, all at 4.53 Å and half at 6.27 Å)", "energy_meV_per_magnetic_atom": -9.1}, {"order": "spins opposed in half of the V–V pairs at 2.89 Å, none at 4.53 Å and all at 6.27 Å", "energy_meV_per_magnetic_atom": -8.0}, {"order": "spins opposed in half of the V–V pairs at 2.89 Å, none at 4.53 Å and half at 6.27 Å", "energy_meV_per_magnetic_atom": -7.6}, {"order": "spins opposed in half of the V–V pairs at 2.89 Å, none at 4.53 Å and none at 6.27 Å", "energy_meV_per_magnetic_atom": -7.1}, {"order": "spins opposed in all of the V–V pairs at 2.89 Å, none at 4.53 Å and all at 6.27 Å", "energy_meV_per_magnetic_atom": -5.9}, {"order": "parallel spins", "energy_meV_per_magnetic_atom": 0}]}, "structure": {"cell": {"a": 4.9, "b": 4.533, "c": 11.703, "beta": 90.09}, "sites": [["Nb", "4e", 0.2459, 0.0044, 0.3275], ["V", "4e", 0.2524, 0.0005, 0.0654], ["O", "4e", 0.0723, 0.7428, 0.691], ["O", "4e", 0.0869, 0.735, 0.4375], ["O", "4e", 0.4183, 0.2476, 0.4377], ["O", "4e", 0.4249, 0.2166, 0.192]], "relaxed_in": "r²SCAN+U (U = 1 eV on V)", "starting_structure": "a calculated one from the Materials Project"}, "ground_state": {"method": "r²SCAN+U", "program": "dft", "energy_above_hull_meV_per_atom": 19}, "notes_on_the_results": {"notes": ["By their coarse meshes of k-points, the list's energies can be several meV off.", "The crystal's relaxation began in space group Pbcn with 24 atoms in the primitive cell, and didn't keep that symmetry.", "The crystal lies 19 meV per atom above another structure of this formula, one from OQMD in space group C2/m.", "Spins are opposed in all of the V–V pairs at 2.87 Å and in none at 2.91 Å.", "This is the lowest state found from 13 collinear starts. The list's distances and energies, per V, are from rougher runs with fewer k-points, on the structure to which parallel spins first relaxed. With the two compared states relaxed and with the full k-points, this state lies 7.7 meV per V below parallel spins. The list leaves out further states, from −5.6 up.", "This order ends lower than in the list, after a relaxation that shifts atoms by up to 0.06 Å.", "Parallel spins gain 16.7 meV per V when they are relaxed from this order's own structure. The comparison of the orders is with that state.", "The electrons with a U may settle in several states, and this is the lowest that a search found in this cell. The orbitals with a U have less symmetry than the starting structure, and the atoms were free to follow."]}}